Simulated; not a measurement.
{"formula": "AlCrF6", "space_group": "Fm-3m", "property": "band gap and magnetic moments under pressure", "method": {"name": "r²SCAN+U (U = 1 eV on Cr), from cells of slightly less and more volume with the shape and atoms relaxed, at 0 K", "program": "dft", "known_error": "In our tests of r²SCAN on nine mostly stiff crystals without moments, the gap's dE/d ln V was on average 1.0 eV from the measured one and its dE/dP 7 meV per GPa, though a soft crystal's error per GPa can be many times that, and those tests say nothing of a magnet's slopes."}, "notes": ["The remaining notes are on the crystal's structure and ground state.", "In our tests on five chlorides and bromides, the gap in r²SCAN with a U was up to 1.5 eV too narrow. We have tested no fluoride, whose gap may be several eV too narrow.", "r²SCAN+U can choose the wrong magnetic order, or give one to a crystal that really has none."], "caution": "Some of these results are doubtful; see the notes after them.", "structure": {"cell": {"a": 7.405}, "sites": [["Al", "4a", 0, 0, 0], ["Cr", "4b", 0.5, 0.5, 0.5], ["F", "24e", 0.243, 0, 0]], "relaxed_in": "r²SCAN+U (U = 1 eV on Cr)", "starting_structure": "a calculated one, made by putting other elements into a structure from the Materials Project or the Crystallography Open Database and relaxing it with the learned potential PET-OMat"}, "values": {"gap_slope_with_pressure_meV_per_GPa": 25.0, "gap_slope_with_log_volume_eV": -3.24, "least_direct_gap_slope_with_log_volume_eV": -3.24, "log_moment_slope_with_log_volume": 0.06, "hydrostatic_bulk_modulus_GPa": 129}, "ground_state": {"method": "r²SCAN+U", "program": "dft", "energy_above_hull_meV_per_atom": 28, "band_gap_eV": 3.66, "magnetic_order": "antiferromagnetic"}, "notes_on_the_results": {"notes": ["With 2% less and more volume (steps of 0.02 in ln V), and the shape and atoms relaxed, in the same magnetic order, the pressure changes by +2.70 and −2.48 GPa, which is a bulk modulus of 129 GPa.", "The r²SCAN+U gap changes by +65 meV when squeezed and by −64 meV when stretched, so dE/d ln V is −3.24 eV and dE/dP is 25.0 meV per GPa.", "The gap stays direct, so the least direct gap has nearly the same slope.", "The integral of the spin density's size, which is 0.39 μB per atom, changes by −0.12% when squeezed and by +0.12% when stretched, so d ln m/d ln V is 0.06.", "Its elastic constants didn't settle whether the structure is mechanically stable, and these results are for it with its symmetry kept.", "The remaining notes are on the crystal's structure and ground state.", "Another structure of this formula, one from Alexandria in space group R-3, lies 22 meV per atom below the crystal."]}, "run_times": {"this_property": ["r²SCAN+U relaxation in a fixed cell, 5 runs (16 atoms, 245 k-points, spin-polarised): from 10 s (2 steps) to 14 s (3 steps) on 16 vCPUs (Intel Xeon), summing to 60 s.", "r²SCAN+U single point with band energies, 3 runs (16 atoms, 245 k-points, bands at 30 k-points, spin-polarised): 8 to 13 s each on 16 vCPUs (Intel Xeon), summing to 32 s.", "Together these used 25 vCPU-minutes."]}}